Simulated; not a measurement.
{"property": "XPS core-level shifts at a defect", "host": "monoclinic HfO₂", "formula": "HfO2", "space_group": "P2_1/c", "defect": "Si on a site of Hf next to Ta on a site of Hf", "symbol": "Si_Hf–Ta_Hf(+1)", "charge": 1, "series": ["Core-level shifts of Si in monoclinic HfO₂", "Core-level shifts of Ta in monoclinic HfO₂", "Core-level shifts of the host's atoms around a guest on a site of Hf next to Ta on a site of Hf in monoclinic HfO₂"], "method": "Every value is calculated by DFT, and not measured, in the plane-wave PAW program VASP 6.6.1. The cell has 144 sites, on a lattice from r²SCAN in our DFT code, with one mean-value k-point, a cutoff of 410 eV and the PAW files Hf_sv_GW, O, Si_GW and Ta_pv. The start is the lowest state of this charge in an earlier search of many sites, shapes and spins, in r²SCAN and HSE06. Its relaxation is in the meta-GGA r²SCAN, as a closed shell. That state's bonds, charges and core levels are used to choose at most three atoms, within 5.5 Å of the defect. On that structure, r²SCAN, the screened hybrid HSE06 and the GGA PBEsol give each one's binding energy as the difference of two total energies (ΔSCF), without and with a whole core hole. Its electron leaves the cell, the valence electrons relax, and the atoms and the other core electrons are held. The hole has no spin, and there is no spin–orbit coupling. Such an energy holds a constant of the PAW file, so only its shift is given, from a reference in the same supercell. Our own code aligns each cell with the perfect one by its far atoms' core levels, and takes out the potential of a charged defect's images, as Kumagai and Oba's point charges (Phys. Rev. B 89, 195205) in the crystal's calculated static permittivity. Bader charges are from critic2, with the smooth valence density summed in the whole density's basins, so they can differ from all-electron ones. The warm-ups start from neutral atoms' density, which in a charged cell draws a harmless warning from VASP's mixer (BRMIX).", "definitions": "A positive shift is to a higher binding energy. It's that between two peaks of one sample, with one Fermi level, in the limit of few defects. A defect that moves the Fermi level also moves all the peaks together, which isn't counted. A charged defect's own potential is counted, with no screening by free carriers or by a nearby defect of the other sign. The initial-state part is from the Kohn–Sham core level in the ground state, and the screening part is the rest, which is negative where the electrons screen the hole better than at the reference. The final state is the one that an SCF with a closed shell reached, and there are no satellites, widths or intensities. Few atoms lie beside a dilute defect, so a shift doesn't show that its peak could be seen. A small v is a vacancy.", "lab_check": "This method missed its lab check, whose mark was a mean miss of 25%. On 36 shifts of a host's atom with one or two known bonds changed, r²SCAN's mean miss was 0.63 eV, or 56% of the measured shifts' mean size (59% in HSE06 and 52% in PBEsol). Of the 34 that were measured at 0.3 eV or more, it gave 33 the right sign and 1 almost no shift, but it gave the smaller shift of Si–H in silicon the wrong sign. All are lines of O, C, Si, Ge or As, so no metal's line was checked, and none was measured at a lone defect in a bulk crystal. They are of the same bond at a surface, at an interface or in a film, where its strain, screening and charge differ. Our shift was too large in 13 of the 14 where our defect was charged (mostly O–H), and too small in 15 of the 22 where it was neutral. On 6 shifts between two forms of a guest, mostly in heavily doped or implanted samples, r²SCAN's mean miss was 2.55 eV (89%), with every sign right. Most of that miss is from two shifts in SiO₂ between forms of opposite charge, which it made about 2.5 times too large.", "known_error": "In our tests in r²SCAN, a cell about twice as large moved 35 shifts at 16 charged defects by a mean 0.02 eV (1.5% of their mean size) and at most 0.08, and 12 shifts at 6 neutral ones by a mean 0.04 eV (6%) and at most 0.15, at a deep defect in silicon. A cutoff of 600 eV with harder PAW files for the light elements moved 20 shifts by a mean 0.01 eV (0.7%). Like atoms' core levels in the perfect cells differ by up to 0.04 eV, and mostly by under 0.01, so a shift of under 0.1 eV means little. Searching 61 defects again, with three times the random moves, found a lower state at 7 of their 183 stable charges (4%).", "notes": ["In our tests on a few gas molecules, the frozen core of this PAW file for Si made Si 2p shifts about 10% larger than all-electron ΔSCF's in PySCF with bonds to F or Cl, and about 20% with bonds to O.", "In our test on one pair of gas molecules, the frozen core of this PAW file for Ta made the Ta 4f shift 16% larger than all-electron ΔSCF's in PySCF."], "lines": [{"line": "Si 2p", "atom": "Si1", "which": "the defect's own Si", "neighbours_in_r²SCAN": "4 O at 1.64 to 1.72 Å", "Bader_charge_in_r²SCAN_e": 3.16, "against": "the line of Si_Hf(0) in the same crystal", "shift_eV": {"r²SCAN": 0.13, "HSE06": 0.13, "PBEsol": 0.13}, "agreement_between_methods": "The three methods agree on the sign. They span 0.00 eV, or 0% of their mean size.", "parts_in_r²SCAN_eV": {"initial_state": 0.12, "screening": 0.01}, "alignment_and_images_included_in_r²SCAN_eV": 0.11, "reference_sites_in_r²SCAN": [{"neighbours": "4 O at 1.64 to 1.73 Å", "Bader_charge_e": 3.15}]}, {"line": "Ta 4f", "atom": "Ta2", "which": "the defect's own Ta", "neighbours_in_r²SCAN": "7 O at 1.96 to 2.24 Å", "Bader_charge_in_r²SCAN_e": 2.95, "against": "the line of Ta_Hf(+1) in the same crystal", "shift_eV": {"r²SCAN": -0.37, "HSE06": -0.4, "PBEsol": -0.35}, "agreement_between_methods": "The three methods agree on the sign. They span 0.05 eV, or 13% of their mean size.", "parts_in_r²SCAN_eV": {"initial_state": -0.39, "screening": 0.02}, "alignment_and_images_included_in_r²SCAN_eV": -0.08, "reference_sites_in_r²SCAN": [{"neighbours": "7 O at 1.94 to 2.21 Å", "Bader_charge_e": 2.94}]}, {"line": "O 1s", "atom": "O5", "which": "the O whose bonds the defect changes most, or one of several such, which is on or near a site of its own, 1.7 Å from the nearest part of the defect", "neighbours_in_r²SCAN": "1 Si at 1.70 Å and 3 Hf at 2.37 to 2.79 Å", "Bader_charge_in_r²SCAN_e": -1.51, "against": "the line of O on the same kind of site in the perfect crystal", "shift_eV": {"r²SCAN": 0.57, "HSE06": 0.53, "PBEsol": 0.5}, "shift_from_the_mean_line_of_all_its_sites_eV": {"r²SCAN": 0.82, "HSE06": 0.79, "PBEsol": 0.74}, "agreement_between_methods": "The three methods agree on the sign. They span 0.07 eV, or 13% of their mean size.", "parts_in_r²SCAN_eV": {"initial_state": 0.45, "screening": 0.12}, "alignment_and_images_included_in_r²SCAN_eV": 0.05, "reference_sites_in_r²SCAN": [{"is_this_atom's": true, "share": 0.5, "neighbours": "4 Hf at 2.14 to 2.25 Å", "Bader_charge_e": -1.35, "shift_from_the_mean_eV": 0.24}, {"share": 0.5, "neighbours": "3 Hf at 2.04 to 2.14 Å", "Bader_charge_e": -1.29, "shift_from_the_mean_eV": -0.24}]}], "structure_in_r²SCAN": {"shape": "One Si lies 0.52 Å from a 7-fold site of Hf, with 4 O at 1.64 to 1.72 Å. One Ta lies on a 7-fold site of Hf, with 7 O at 1.96 to 2.24 Å. Those two atoms are 3.82 Å apart.", "largest_force_eV_per_Å": 0.03, "triplet_above_the_closed_shell_at_this_structure_and_k_point_eV": 4.41, "nearest_and_most_shifted_atoms": {"columns": "atom, x, y and z (Å from the defect's middle), Bader charge (e), and initial-state shift (eV; Hf 4f, O 1s, Si 2p and Ta 4f) from its own site in the perfect crystal, or for one of the defect's own atoms from its reference", "rows": ["Si1 1.364 -1.327 0.185 +3.16 +0.12", "Ta2 -1.364 1.327 -0.185 +2.95 -0.39", "O3 2.630 -2.331 0.476 -1.47 +0.74", "O4 1.957 0.043 -0.543 -1.49 +0.73", "O5 0.342 -2.234 -0.829 -1.51 +0.45", "O6 1.423 -0.731 1.801 -1.46 +0.82", "O7 -0.954 0.032 1.223 -1.26 -0.02", "O8 -2.513 2.791 0.521 -1.26 +0.46", "O9 -3.051 0.307 -0.460 -1.26 +0.43", "O10 -0.501 0.088 -1.548 -1.27 -0.21", "O11 0.155 2.471 -1.121 -1.32 +0.30", "O12 -2.184 2.094 -2.019 -1.27 +0.13", "O13 -0.218 2.401 1.407 -1.33 +0.30", "O14 -0.357 -2.898 1.563 -1.30 -0.34", "Hf15 3.326 -1.701 2.432 +2.65 +0.48", "Hf16 -3.846 0.946 -2.377 +2.65 +0.10", "Hf17 3.732 1.327 -0.196 +2.66 +0.44"]}, "references": {"Si_Hf(0)": "One Si lies 0.52 Å from a 7-fold site of Hf, with 4 O at 1.64 to 1.73 Å.", "Ta_Hf(+1)": "One Ta lies on a 7-fold site of Hf, with 7 O at 1.94 to 2.21 Å."}, "primitive_cell_Å": ["5.1136 0.0000 -0.0068", "0.0000 5.1816 0.0000", "-0.8647 0.0000 5.2237"], "supercell_matrix": [[-1, 2, -1], [1, 2, 1], [2, -1, -1]], "nearest_image_Å": 12.4}, "run_times": ["r²SCAN relaxation in VASP, with core levels and a triplet's single point, 3 runs (144 atoms): 533 to 895 s each on 16 vCPUs (AMD EPYC, Intel Xeon).", "r²SCAN relaxation of the perfect cell in VASP, with core levels and Bader charges (144 atoms): 341 s on 16 vCPUs (AMD EPYC).", "r²SCAN single point in VASP, and its Bader charges in critic2, 4 runs (144 atoms): 196 to 376 s each on 16 vCPUs (AMD EPYC, Intel Xeon).", "r²SCAN single points without a core hole and with each, in VASP, from a semilocal warm-up, 4 runs (144 atoms): 379 to 891 s each on 16 vCPUs (AMD EPYC).", "HSE06 single point without a core hole, in VASP, from a semilocal warm-up, 4 runs (144 atoms): 1,096 to 2,164 s each on 16 vCPUs (AMD EPYC, Intel Xeon).", "HSE06 single point with a core hole, in VASP, from a semilocal warm-up, 7 runs (144 atoms): 1,254 to 2,372 s each on 16 vCPUs (AMD EPYC, Intel Xeon).", "PBEsol single points without a core hole and with each, in VASP, from a semilocal warm-up, 4 runs (144 atoms): 199 to 633 s each on 16 vCPUs (AMD EPYC).", "PBEsol single point without a core hole, in VASP, from a semilocal warm-up (144 atoms): 222 s on 16 vCPUs (AMD EPYC)."]}